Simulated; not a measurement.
{"formula": "Y2Pt4CuSi3", "space_group": "P-4m2", "property": "relaxed structure and formation energy", "method": {"name": "r²SCAN", "program": "our DFT code", "known_error": "On alloys and other crystals with few anions or none in our tests, it missed measured formation enthalpies by 0.05 eV per atom and volumes by 1.5% on average. Its competing phases and elements may have used any of our builds. Put on one zero, their energies agreed within 0.13 meV per atom in nine of ten, but about one magnetic run in fifty ended in another state."}, "notes": ["A learned potential took the relaxation's first steps, and DFT finished it. No distortion of lower symmetry was looked for, except any that an order of spins or orbitals brings, so the crystal may be unstable against one.", "The values with spin–orbit coupling rest on a further run, with no atom moved. All the others leave it out. In our tests on six compounds, our DFT code and VASP differed by 0.01 eV per atom on average in the coupling's effect on the formation energy.", "The hull is built from a list of measured and predicted phases of these elements, in the same method. Most of those were relaxed by a learned potential and then loosely by DFT, which in a few left the potential's cell as it was.", "In our tests the cohesive energies of 22 transition metals missed by 0.4 eV per atom on average, and a compound carries its elements' errors in proportion.", "The states at the Fermi level are averaged over about 0.1 eV.", "A label such as Pt1 counts that element's sites, in the structure's order.", "The formation energy is relative to hcp Y (ferromagnetic in r²SCAN, unlike the real metal; the moments lower that metal by about 40 meV per Y atom), fcc Pt, fcc Cu and diamond Si.", "Our list of phases has no other structure of this formula, so none was compared."], "values": {"formation_energy_eV_per_atom": -1.073, "energy_above_hull_meV_per_atom": 8, "cohesive_energy_eV_per_atom": 5.96, "band_gap_eV": 0.0, "states_at_fermi_level_per_eV_per_atom": 0.42, "unenhanced_sommerfeld_coefficient_mJ_per_K2_per_mol_of_atoms": 0.99, "density_g_per_cm3": 10.69, "volume_Å3_per_atom": 17.18, "magnetic_order": "none", "formation_energy_with_spin_orbit_eV_per_atom": -1.06, "band_gap_with_spin_orbit_eV": 0.0, "states_at_fermi_level_with_spin_orbit_per_eV_per_atom": 0.43, "dimensions_of_bonding": 3, "is_polar": false, "nearest_neighbours_Å": {"Pt–Si": 2.32, "Pt–Cu": 2.46, "Y–Pt": 3.14}, "neighbours": {"Y": "8 Pt (4 at 3.14 and 4 at 3.30 Å), 2 Cu at 3.16 Å and 6 Si (2 at 3.16 and 4 at 3.20 Å)", "Pt1 and Pt2": "4 Si at 2.46 Å, 4 Pt at 2.95 Å and 4 Y at 3.30 Å", "Pt3": "3 Si (1 at 2.32 and 2 at 2.46 Å), 2 Cu at 2.46 Å and 4 Y at 3.14 Å", "Cu": "4 Pt at 2.46 Å, 4 Si at 2.95 Å and 4 Y at 3.16 Å", "Si1": "4 Pt at 2.46 Å, 4 Cu at 2.95 Å and 4 Y at 3.16 Å [distorted cuboctahedron]", "Si2": "5 Pt (1 at 2.32 and 4 at 2.46 Å) and 4 Y at 3.20 Å"}, "shortest_distances_of_other_pairs_Å": {"Si–Si": 3.94}, "lowest_mixture_of_other_formulas": [{"formula": "YPt2Si2", "space_group": "P4/nmm", "share_of_atoms": 0.5, "formation_energy_eV_per_atom": -1.167, "structure_is_from": "the Materials Project"}, {"formula": "YPt2Si", "space_group": "Pnma", "share_of_atoms": 0.4, "formation_energy_eV_per_atom": -1.244, "structure_is_from": "the Materials Project"}, {"formula": "Cu", "share_of_atoms": 0.1}], "energy_above_that_mixture_meV_per_atom": 8}, "structure": {"cell": {"a": 4.175, "c": 9.857}, "sites": [["Y", "2g", 0, 0.5, 0.2587], ["Pt", "1a", 0, 0, 0], ["Pt", "1b", 0.5, 0.5, 0], ["Pt", "2g", 0, 0.5, 0.6324], ["Cu", "1c", 0.5, 0.5, 0.5], ["Si", "1d", 0, 0, 0.5], ["Si", "2g", 0, 0.5, 0.8678]], "relaxed_in": "r²SCAN", "before_relaxation": {"source": "a calculated one from the Alexandria database", "space_group": "P-4m2", "cell": {"a": 4.203, "c": 9.926}, "sites": [["Y", "2g", 0, 0.5, 0.2588], ["Pt", "1a", 0, 0, 0], ["Pt", "1b", 0.5, 0.5, 0], ["Pt", "2g", 0, 0.5, 0.6334], ["Cu", "1c", 0.5, 0.5, 0.5], ["Si", "1d", 0, 0, 0.5], ["Si", "2g", 0, 0.5, 0.8681]]}}, "notes_on_the_results": {"notes": ["No lower state came from starting with parallel or opposed spins."]}, "run_times": {"relaxation_and_ground_state": ["The learned potential PET-MAD, first guess at the structure, which DFT may not use (10 atoms): 15 s on 4 vCPUs (AMD EPYC).", "Our DFT code, r²SCAN single point, 10 runs: from 12 s (10 atoms, 216 k-points, light settings) to 56 s (20 atoms, 98 k-points, spin-polarised, light settings) on 4 vCPUs, summing to 3.9 min.", "Our DFT code, r²SCAN single point, 2 runs (20 atoms, spin-polarised, light settings): 21 s (108 k-points) and 27 s (128 k-points) on 16 vCPUs (AMD EPYC).", "Our DFT code, r²SCAN relaxation (10 atoms, 256 k-points, 5 steps): 11 s on 16 vCPUs (AMD EPYC).", "Our DFT code, r²SCAN single point with band energies (10 atoms, 256 k-points, bands at 144 k-points): 16 s on 16 vCPUs (AMD EPYC).", "Our DFT code, r²SCAN single point with density of states (10 atoms, 147 k-points, 1,176-point k-mesh for the density of states): 24 s on 4 vCPUs (AMD EPYC).", "Our DFT code, r²SCAN+SOC single point with density of states (10 atoms, 147 k-points, 1,176-point k-mesh for the density of states): 33 s on 16 vCPUs (AMD EPYC).", "Together these used 47 vCPU-minutes."]}}